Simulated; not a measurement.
{"formula": "LiAl(CN2)2", "space_group": "Pbcn", "property": "electric field gradients and quadrupole couplings", "method": {"name": "r²SCAN", "program": "dft", "known_error": "In our tests on 74 crystals, 83 quadrupole couplings of various elements lay typically 10% from the measured ones, and within 25% four times in five, though small ones can be far off."}, "notes": ["The gradients are for atoms at rest. Vzz is the tensor's principal value of largest size. A coupling is the size of eQVzz/h, for the isotope's tabulated quadrupole moment Q (Stone, IAEA, INDC(NDS)-0833, 2021). A site's number counts its element's sites in the structure's order.", "The remaining notes are on the crystal's structure and ground state.", "The gap in r²SCAN is typically 20 to 30% too narrow, by our tests."], "values": {"sites": {"Li": {"Vzz_1e21_V_per_m2": 0.065, "asymmetry": 0.42, "isotope": "7Li", "quadrupole_coupling_size_MHz": 0.063, "highest_NQR_line_MHz": 0.032}, "Al": {"Vzz_1e21_V_per_m2": 0.26, "asymmetry": 0.78, "Vzz_axis": "along b", "isotope": "27Al", "quadrupole_coupling_size_MHz": 0.918, "highest_NQR_line_MHz": 0.252}, "C": {"Vzz_1e21_V_per_m2": -4.28, "asymmetry": 0.02}, "N1": {"Vzz_1e21_V_per_m2": 3.19, "asymmetry": 0.0, "isotope": "14N", "quadrupole_coupling_size_MHz": 1.57, "highest_NQR_line_MHz": 1.18}, "N2": {"Vzz_1e21_V_per_m2": -1.56, "asymmetry": 0.42, "isotope": "14N", "quadrupole_coupling_size_MHz": 0.772, "highest_NQR_line_MHz": 0.66}}}, "structure": {"cell": {"a": 9.17, "b": 6.406, "c": 5.381}, "sites": [["Li", "4c", 0, 0.1177, 0.25], ["Al", "4c", 0, 0.6216, 0.25], ["C", "8d", 0.2464, 0.3697, 0.088], ["N", "8d", 0.1138, 0.3986, 0.0659], ["N", "8d", 0.1238, 0.1549, 0.6081]], "relaxed_in": "r²SCAN", "starting_structure": "a calculated one from the Materials Project"}, "ground_state": {"method": "r²SCAN", "program": "dft", "energy_above_hull_meV_per_atom": 0, "magnetic_order": "none"}, "notes_on_the_results": {"notes": ["By Löwdin's projections, Al's p orbital along the axis of Vzz holds 0.47 electrons, and the two across it 0.44 each on average. These counts move charge from anions to cations, so they compare only between sites with like neighbours, and to about 0.03 electron. In our tests an imbalance of under 0.2 electron followed the gradient poorly."]}, "run_times": {"this_property": ["r²SCAN single point with electric field gradients (32 atoms, 120 k-points): 9 s on 16 vCPUs (Intel Xeon).", "r²SCAN single point (32 atoms, 120 k-points): 10 s on 16 vCPUs (AMD EPYC).", "Together these used 5.1 vCPU-minutes."]}}